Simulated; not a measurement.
{"formula": "KSrBr3", "space_group": "R-3", "property": "refractive index and optical absorption", "method": {"name": "r²SCAN+rVV10 by independent particles, moved to HSE06's gap, without excitons, local fields, phonons or spin–orbit coupling", "program": "dft", "known_error": "In our tests on 54 crystals with direct gaps over 1.2 eV, it missed the refractive index measured below the gap by 3% on average, while Abbe numbers were about a quarter too high, and absorption near the edge was often only half the measured."}, "notes": ["The onsets rest on HSE06's gap, which is too narrow in such halides, and leave out excitons, which lower a real edge and so take back part of that error. In our tests on five, that gap lay from 1.5 eV under the measured edge of absorption to 0.3 above it.", "The remaining notes are on the crystal's structure and ground state.", "The gap of a halide in r²SCAN+rVV10 is typically 25 to 35% too narrow, by our tests."], "caution": "Some of these results are doubtful; see the notes after them.", "structure": {"cell": {"a": 7.912, "c": 21.124}, "sites": [["K", "6c", 0, 0, 0.1412], ["Sr", "6c", 0, 0, 0.3447], ["Br", "18f", 0.0219, 0.3834, 0.9186]], "relaxed_in": "r²SCAN+rVV10", "starting_structure": "a calculated one, made by putting other elements into a structure from the Materials Project or the Crystallography Open Database and relaxing it with the learned potential PET-OMat"}, "values": {"refractive_index_at_long_wavelengths": 1.65, "electronic_permittivity": 2.71, "refractive_index_at_589_nm": 1.67, "birefringence_at_long_wavelengths": 0.007, "birefringence_at_589_nm": 0.008, "abbe_number": 37, "onset_of_direct_absorption_at_1_per_μm_eV": 5.88, "onset_above_band_gap_eV": 0.06, "onset_of_direct_absorption_at_10_per_μm_eV": 6.59, "direct_absorption_at_589_nm_per_μm": 0, "efficiency_of_an_ideal_solar_cell_0.5_μm_thick_by_direct_absorption_percent": 0.0}, "ground_state": {"method": "r²SCAN+rVV10", "program": "dft", "energy_above_hull_meV_per_atom": 47, "magnetic_order": "none"}, "notes_on_the_results": {"notes": ["Every transition is moved up by 0.64 eV, which makes the least direct gap 5.81 eV, as in HSE06. That is also its band gap.", "The transition across r²SCAN+rVV10's least direct gap, at Γ, is allowed: its Kane energy 2|p|²/m is 2.42 eV, as a mean over polarisations (0.00 across c and 7.3 along c). Another strong transition lies only 0.08 eV higher, and isn't counted.", "The polarisations' onsets lie close together: their spread, from where one reaches 1 per μm to where all do, is 0.08 eV.", "Up to 13 eV, the mean ε₂, smoothed by 0.1 eV, has peaks of 4.2 at 7.7 eV and 4.2 at 8.7 eV.", "Spin–orbit coupling, which is left out, narrows the least direct gap by 0.15 eV, and may move the onsets by as much.", "The remaining notes are on the crystal's structure and ground state.", "Another structure of this formula, one built by analogy with a form of KCaBr₃, in space group Cmcm, lies 24 meV per atom below the crystal."]}, "run_times": {"this_property": ["HSE06 single point with band energies (10 atoms, 16 k-points, bands at 2 k-points): 8 s on 16 vCPUs (AMD EPYC).", "r²SCAN+rVV10 single point with independent-particle optics (10 atoms, 4×4×4 k-mesh, 115 bands, k·p interpolation between the k-points): 73 s on 4 vCPUs (Intel Xeon).", "r²SCAN+rVV10 single point with independent-particle optics (10 atoms, 4×4×4 k-mesh, 1 k-point for the optics, 45 empty bands): 41 s on 4 vCPUs (Intel Xeon).", "Together these used 9.7 vCPU-minutes."]}}